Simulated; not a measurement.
{"subject": "A step of wet etching: the Si–Ge bond of Si(OH)–Ge at a corner of a ten-atom cage cut from silicon and capped with H, as on a (111) face, with Si elsewhere, attacked in water by F⁻, with 3 further water molecules", "context": "The cluster is a free molecule that stands for one site of SiGe, with no lattice to hold it. The etchant is met in ammonium fluoride and buffered HF. Clusters and etchants are crossed systematically, so this needn't be a workable etch, and one step's rate isn't a film's etch rate.", "cluster_smiles": "O[Si:1]12[SiH2][SiH]3[SiH2][SiH]([SiH2][SiH]([SiH2]3)[GeH2:2]1)[SiH2]2", "etchant_smiles": "[F-:3]", "numbered_atoms": "1 is the centre, 2 leaves it, and 3 or an atom like it attacks. Protons on N, O, S and halogens are free to move, so the names are of the starting forms.", "total_charge": -1, "method": {"search": "A learned potential (OrbMol-v2), with a correction for the solvent that we fitted to DFT, searched at random for the complexes, intermediates and saddles, with protons passing directly or by way of the other molecules. It kept only paths on which the named etchant breaks the named bond, though a water may bind the centre too, and which leave the cluster's other bonds whole. So an attack by another of the molecules, on another bond or on a capping group may be faster. Most of that search ran on a quicker network that we taught to copy the potential, which then refined the lowest. All structures are closed shells, so no path by way of radicals, or of the solid's own electrons and holes, was searched.", "structures_and_vibrations": "B3LYP-D4 in PySCF, in a C-PCM continuum of water with SMD's radii (but at least 2 Å for metals), then converged the lowest candidates, followed each saddle downhill to both its ends by relaxations in short steps, and gave the vibrations, by differences of its forces. Its basis is def2-SVP on H to F, and def2-TZVP on heavier atoms without the main groups' f functions, with diffuse functions on N, chalcogens and halogens. Every structure, vibration and energy here is from DFT or beyond. ", "energies": "Final energies are single points by PySCF, in the def2-TZVPD basis with density fitting, in SMD's continuum of water at 25 °C, with SMD18's radii for Br and I and at least 2 Å for each metal. Elements past Kr have def2's scalar-relativistic core potentials, and there is no other relativity, no spin–orbit coupling and no counterpoise correction. The second continuum is C-PCM, with 1.2 times the van der Waals radii (1.32 Å for H, and at least 2.4 Å for metals) and no surface tensions. The values in a vacuum are on the same structures. There most ions with two or more negative charges don't bind their last electrons, which only the basis holds in.", "charges_and_bond_orders": "Charges, Wiberg's bond orders (both in intrinsic atomic orbitals) and frontier levels are ωB97M-V's in SMD. Atoms are numbered by their lines in that point's own structure, and angles are in degrees.", "free_energies": "A free energy adds to each method's energy the zero-point and thermal terms of a rigid rotor and harmonic oscillator, with Grimme's free-rotor entropy for soft modes, at 1 mol/L. Each state is the lowest arrangement that was found for it, with no symmetry number or entropy of conformers, so values are for one bond. Changes of conformer and of hydrogen bonds, the moves of protons away from an intermediate's centre or within the reactants' and products' complexes, and a metal's uptake of water are all taken to be fast.", "barriers_and_rates": "The barrier is the largest rise in free energy along the path, from the separate reactants, their complex, or any intermediate that is reached before that rise's top. B3LYP-D4, with estimated thermal terms, judges which minima off the path are so reached. But where such a minimum seemed deep enough to raise the barrier, and its way in lay within about 30 kJ/mol of that top, ωB97M-V at 25 °C settles it for all methods. Every method's barrier is along the path that is lowest by ωB97M-V, which needn't be its own lowest. Rates are Eyring's, with no tunnelling or recrossing. The continuum is that of pure water at 25 °C at every temperature, which is a rough stand-in for a hot or concentrated bath, and its own entropy is counted in the energy. Bringing molecules together costs a gas's entropy here, so a barrier from the separate reactants probably grows too fast with temperature, by roughly 15 kJ/mol in 100 K, and these rates give no reliable activation energy."}, "known_errors": "These calculations missed their check against measurements, in every method. On 31 measured rates of molecules in water, ωB97M-V's barriers are 13 kJ/mol (17%) off on average, which is over a hundredfold in rate. It orders 49 of 53 clearly different pairs of molecules' rates rightly, but its differences are about as far off as the measured ones are large. Against 19 etch rates of Si, Ge and their compounds, each taken as one site's barrier, it's 27 kJ/mol (30%) off, and orders only 16 of 21 clear pairs rightly, so it doesn't predict selectivities. Its 22 activation energies are 30 kJ/mol (51%) too low on average. No molecule tested an oxidation, fluoride's attack on Si, or any bond of Si or Ge but Si–O, and nothing tested HfO₂, ZrO₂, a low-k film or any III–V compound but AlN. For bonds of Ge, ωB97M-V rightly makes SiGe slower than Si in TMAH, but with a barrier 40 kJ/mol (46%) too high. That of Ge in H₂O₂ is 57 (83%) too high, which wrongly makes it slower than Si there, though it really etches far faster. In our own tests, three new searches in place of the one, with an earlier and less thorough way of following them up, moved 102 barriers by 4 kJ/mol (6%) on average, 13 of them by over 10, and by at most 26. Converging and vibrating the structures again in a triple-zeta basis on every atom moved 21 smaller cases' barriers by 1.2 kJ/mol (1.4%) on average, and by at most 4. The forces leave out the grid's response. Adding it, on a finer grid, moved 34 structures' free energies by 0.3 kJ/mol on average (0.4% of a typical barrier), and by at most 3.", "separate_reactants": {"about": "The zero of every level is the cluster alone at 1 mol/L, and the etchant together with its waters at 1 mol/L, each in the continuum.", "cluster": {"centre": "Si2", "centre's_charge": 0.59, "centre's_neighbours": [{"atoms": "Si2–Ge10", "group": "GeH₂(Si), which leaves", "length_ang": 2.394, "bond_order": 0.96, "charge": 0.07}, {"atoms": "Si2–O1", "group": "OH", "length_ang": 1.681, "bond_order": 0.74, "charge": -0.89, "hydrogen_bonds_accepted": 0, "angle_from_the_leaving_atom": 107}, {"atoms": "Si2–Si3", "group": "SiH₂(Si)", "length_ang": 2.353, "bond_order": 0.95, "charge": 0.19, "angle_from_the_leaving_atom": 109}, {"atoms": "Si2–Si11", "group": "SiH₂(Si)", "length_ang": 2.353, "bond_order": 0.95, "charge": 0.19, "angle_from_the_leaving_atom": 109}], "highest_filled_eV": -9.025, "lowest_empty_eV": 0.227}, "etchant_with_its_waters": {"molecules": "F⁻ + 3 H₂O", "highest_filled_eV": -11.043, "imaginary_modes_counted_as_real_per_cm": ["44i"]}}, "mechanism": "associative: the centre takes a new group, and the bond breaks afterwards", "lowest_path_found": [{"point": "the reactants' complex", "molecules": "GeSi₉H₁₆O + F⁻ + 3 H₂O", "free_energy_at_25_C_kJ_per_mol": {"ωB97M-V": 19.9, "PBE0-D3(BJ)": 17.3, "r²SCAN-D4": 14.0, "LC-ωPBE-D3(BJ)": 22.5, "ωB97M-V in C-PCM": 21.0}, "energy_without_thermal_terms_by_ωB97M-V_kJ_per_mol": -50.8, "centre": "Si2", "centre's_charge": 0.59, "centre's_neighbours": [{"atoms": "Si2–Ge10", "group": "GeH₂(Si), which leaves", "length_ang": 2.404, "bond_order": 0.93, "charge": 0.03}, {"atoms": "Si2–O1", "group": "OH", "length_ang": 1.663, "bond_order": 0.77, "charge": -0.91, "hydrogen_bonds_accepted": 1, "angle_from_the_leaving_atom": 112}, {"atoms": "Si2–Si3", "group": "SiH₂(Si)", "length_ang": 2.348, "bond_order": 0.97, "charge": 0.21, "angle_from_the_leaving_atom": 108}, {"atoms": "Si2–Si11", "group": "SiH₂(Si)", "length_ang": 2.354, "bond_order": 0.94, "charge": 0.19, "angle_from_the_leaving_atom": 108}]}, {"point": "saddle 1", "what": "Between the two ends of its descents, Si2–F12 forms.", "unstable_mode_per_cm": "124i", "that_mode_mostly_changes": ["Si2–F12"], "free_energy_at_25_C_kJ_per_mol": {"ωB97M-V": 38.3, "PBE0-D3(BJ)": 46.0, "r²SCAN-D4": 38.2, "LC-ωPBE-D3(BJ)": 50.6, "ωB97M-V in C-PCM": 36.5}, "energy_without_thermal_terms_by_ωB97M-V_kJ_per_mol": -34.3, "centre": "Si2", "centre's_charge": 0.71, "centre's_neighbours": [{"atoms": "Si2–Ge10", "group": "GeH₂(Si), which leaves", "length_ang": 2.462, "bond_order": 0.84, "charge": -0.04}, {"atoms": "Si2–O1", "group": "OH", "length_ang": 1.686, "bond_order": 0.72, "charge": -0.9, "hydrogen_bonds_accepted": 0, "angle_from_the_leaving_atom": 94}, {"atoms": "Si2–Si3", "group": "SiH₂(Si)", "length_ang": 2.35, "bond_order": 0.94, "charge": 0.18, "angle_from_the_leaving_atom": 98}, {"atoms": "Si2–Si11", "group": "SiH₂(Si)", "length_ang": 2.349, "bond_order": 0.94, "charge": 0.19, "angle_from_the_leaving_atom": 98}, {"atoms": "Si2–F12", "group": "F", "length_ang": 2.218, "bond_order": 0.17, "charge": -0.67, "hydrogen_bonds_accepted": 2, "angle_from_the_leaving_atom": 174}]}, {"point": "intermediate 1", "what": "an adduct", "molecules": "GeSi₉H₁₆OF⁻ + 3 H₂O", "free_energy_at_25_C_kJ_per_mol": {"ωB97M-V": 22.4, "PBE0-D3(BJ)": 30.5, "r²SCAN-D4": 22.0, "LC-ωPBE-D3(BJ)": 49.7, "ωB97M-V in C-PCM": 12.5}, "energy_without_thermal_terms_by_ωB97M-V_kJ_per_mol": -51.1, "centre": "Si2", "centre's_charge": 1.02, "centre's_neighbours": [{"atoms": "Si2–Ge10", "group": "GeH₂(Si), which leaves", "length_ang": 2.977, "bond_order": 0.34, "charge": -0.31}, {"atoms": "Si2–O1", "group": "OH", "length_ang": 1.675, "bond_order": 0.72, "charge": -0.89, "hydrogen_bonds_accepted": 1, "angle_from_the_leaving_atom": 88}, {"atoms": "Si2–Si3", "group": "SiH₂(Si)", "length_ang": 2.343, "bond_order": 0.93, "charge": 0.15, "angle_from_the_leaving_atom": 81}, {"atoms": "Si2–Si11", "group": "SiH₂(Si)", "length_ang": 2.343, "bond_order": 0.93, "charge": 0.18, "angle_from_the_leaving_atom": 80}, {"atoms": "Si2–F12", "group": "F", "length_ang": 1.7, "bond_order": 0.49, "charge": -0.64, "hydrogen_bonds_accepted": 0, "angle_from_the_leaving_atom": 177}]}, {"point": "held point 1", "what": "No lower saddle was found for this part, in which Si2–Ge10 breaks. In its place this is the structure relaxed with Si2–Ge10 held apart, from which DFT falls to the bonded side when it's let go.", "force_left_on_that_bond_eV_per_ang": 0.08, "free_energy_at_25_C_kJ_per_mol": {"ωB97M-V": 35.0, "PBE0-D3(BJ)": 47.4, "r²SCAN-D4": 36.5, "LC-ωPBE-D3(BJ)": 69.3, "ωB97M-V in C-PCM": 24.9}, "energy_without_thermal_terms_by_ωB97M-V_kJ_per_mol": -35.7, "centre": "Si2", "centre's_charge": 1.13, "centre's_neighbours": [{"atoms": "Si2–Ge10", "group": "GeH₂(Si), which leaves", "length_ang": 3.857, "bond_order": 0.06, "charge": -0.43}, {"atoms": "Si2–O1", "group": "OH", "length_ang": 1.654, "bond_order": 0.76, "charge": -0.9, "hydrogen_bonds_accepted": 1, "angle_from_the_leaving_atom": 93}, {"atoms": "Si2–Si3", "group": "SiH₂(Si)", "length_ang": 2.36, "bond_order": 0.92, "charge": 0.14, "angle_from_the_leaving_atom": 72}, {"atoms": "Si2–Si11", "group": "SiH₂(Si)", "length_ang": 2.357, "bond_order": 0.92, "charge": 0.16, "angle_from_the_leaving_atom": 72}, {"atoms": "Si2–F12", "group": "F", "length_ang": 1.652, "bond_order": 0.58, "charge": -0.6, "hydrogen_bonds_accepted": 0, "angle_from_the_leaving_atom": 166}]}, {"point": "intermediate 2", "what": "an intermediate with the bond broken and a new group on the centre", "molecules": "GeSi₉H₁₆OF⁻ + 3 H₂O", "free_energy_at_25_C_kJ_per_mol": {"ωB97M-V": 20.5, "PBE0-D3(BJ)": 29.0, "r²SCAN-D4": 22.1, "LC-ωPBE-D3(BJ)": 49.4, "ωB97M-V in C-PCM": 12.5}, "energy_without_thermal_terms_by_ωB97M-V_kJ_per_mol": -54.0, "centre": "Si2", "centre's_charge": 1.05, "centre's_neighbours": [{"atoms": "Si2–Ge10", "group": "GeH₂(Si), which leaves", "length_ang": 3.107, "bond_order": 0.26, "charge": -0.33}, {"atoms": "Si2–O1", "group": "OH", "length_ang": 1.667, "bond_order": 0.74, "charge": -0.89, "hydrogen_bonds_accepted": 1, "angle_from_the_leaving_atom": 88}, {"atoms": "Si2–Si3", "group": "SiH₂(Si)", "length_ang": 2.344, "bond_order": 0.93, "charge": 0.16, "angle_from_the_leaving_atom": 78}, {"atoms": "Si2–Si11", "group": "SiH₂(Si)", "length_ang": 2.343, "bond_order": 0.93, "charge": 0.17, "angle_from_the_leaving_atom": 78}, {"atoms": "Si2–F12", "group": "F", "length_ang": 1.685, "bond_order": 0.51, "charge": -0.63, "hydrogen_bonds_accepted": 0, "angle_from_the_leaving_atom": 175}]}, {"point": "saddle 2", "what": "Between the two ends of its descents, H16 moves from O1 to Ge10.", "unstable_mode_per_cm": "1440i", "that_mode_mostly_changes": ["O1–H16", "Ge10–H16"], "free_energy_at_25_C_kJ_per_mol": {"ωB97M-V": 55.6, "PBE0-D3(BJ)": 60.0, "r²SCAN-D4": 41.0, "LC-ωPBE-D3(BJ)": 80.0, "ωB97M-V in C-PCM": 46.2}, "energy_without_thermal_terms_by_ωB97M-V_kJ_per_mol": 2.7, "centre": "Si2", "centre's_charge": 1.15, "centre's_neighbours": [{"atoms": "Si2–Ge10", "group": "GeH₂(Si), which leaves", "length_ang": 4.111, "bond_order": 0, "charge": -0.17}, {"atoms": "Si2–O1", "group": "OH", "length_ang": 1.621, "bond_order": 0.86, "charge": -0.95, "hydrogen_bonds_accepted": 2, "angle_from_the_leaving_atom": 41}, {"atoms": "Si2–Si3", "group": "SiH₂(Si)", "length_ang": 2.375, "bond_order": 0.91, "charge": 0.13, "angle_from_the_leaving_atom": 77}, {"atoms": "Si2–Si11", "group": "SiH₂(Si)", "length_ang": 2.355, "bond_order": 0.91, "charge": 0.14, "angle_from_the_leaving_atom": 111}, {"atoms": "Si2–F12", "group": "F", "length_ang": 1.651, "bond_order": 0.59, "charge": -0.6, "hydrogen_bonds_accepted": 0, "angle_from_the_leaving_atom": 137}], "other_changing_bonds": [{"atoms": "O1–H16", "length_ang": 1.259, "bond_order": 0.36}, {"atoms": "Ge10–H16", "length_ang": 1.821, "bond_order": 0.56}], "other_imaginary_modes_counted_as_real_per_cm": ["23i", "13i"]}, {"point": "the products' complex", "molecules": "GeSi₉H₁₆OF⁻ + 3 H₂O", "free_energy_at_25_C_kJ_per_mol": {"ωB97M-V": -24.6, "PBE0-D3(BJ)": -6.2, "r²SCAN-D4": -24.2, "LC-ωPBE-D3(BJ)": -7.7, "ωB97M-V in C-PCM": -25.8}, "energy_without_thermal_terms_by_ωB97M-V_kJ_per_mol": -87.0, "centre": "Si2", "centre's_charge": 1.16, "centre's_neighbours": [{"atoms": "Si2–Ge10", "group": "GeH₃(Si), which leaves", "length_ang": 4.289, "bond_order": 0, "charge": 0.25}, {"atoms": "Si2–O1", "group": "O", "length_ang": 1.591, "bond_order": 1.0, "charge": -1.06, "hydrogen_bonds_accepted": 2}, {"atoms": "Si2–Si3", "group": "SiH₂(Si)", "length_ang": 2.379, "bond_order": 0.89, "charge": 0.11}, {"atoms": "Si2–Si11", "group": "SiH₂(Si)", "length_ang": 2.379, "bond_order": 0.89, "charge": 0.11}, {"atoms": "Si2–F12", "group": "F", "length_ang": 1.664, "bond_order": 0.55, "charge": -0.61, "hydrogen_bonds_accepted": 0}], "imaginary_modes_counted_as_real_per_cm": ["4i"]}], "barrier": {"at_25_C_kJ_per_mol": {"ωB97M-V": 55.6, "PBE0-D3(BJ)": 60.0, "r²SCAN-D4": 41.0, "LC-ωPBE-D3(BJ)": 80.0, "ωB97M-V in C-PCM": 46.2}, "range_over_the_methods_kJ_per_mol": 39.0, "that_range_as_percent_of_ωB97M-V's_barrier": 70, "by_ωB97M-V_it_runs": "from the separate reactants to saddle 2", "its_parts_by_ωB97M-V_kJ_per_mol": {"energy_in_a_vacuum": -104.3, "the_continuum": 107.0, "zero_point_energy": -5.0, "thermal_enthalpy": -1.6, "minus_T_times_entropy": 59.6}, "the_same_rise_by_the_structures'_B3LYP-D4_kJ_per_mol": 64.1}, "rates": [{"celsius": 25, "barrier_by_ωB97M-V_kJ_per_mol": 55.6, "log10_of_the_rate_per_second_with_1_mol_per_L_of_etchant": {"ωB97M-V": 3.1, "PBE0-D3(BJ)": 2.3, "r²SCAN-D4": 5.6, "LC-ωPBE-D3(BJ)": -1.2, "ωB97M-V in C-PCM": 4.7}, "log10_of_the_dilute_rate_constant_from_the_separate_reactants_by_ωB97M-V_L_per_mol_s": 3.1}, {"celsius": 80, "barrier_by_ωB97M-V_kJ_per_mol": 66.6, "log10_of_the_rate_per_second_with_1_mol_per_L_of_etchant": {"ωB97M-V": 3.0, "PBE0-D3(BJ)": 2.4, "r²SCAN-D4": 5.2, "LC-ωPBE-D3(BJ)": -0.6, "ωB97M-V in C-PCM": 4.4}}], "net_reaction": {"about": "That bond's reaction with the neutral reagent, between separate molecules in the continuum with no explicit water, each at 1 mol/L but for water, which is pure. Against eight measured equilibria, ωB97M-V's net reactions are 28 kJ/mol (109%) too favourable for the four in which HF replaces a borate's OH, and 6 (47%) off on average for the rest. Against the NBS tables (Wagman et al., J. Phys. Chem. Ref. Data 11, Suppl. 2, 1982), ωB97M-V in SMD hydrates a lone HF 14 kJ/mol (43%) too weakly, and a water 4 kJ/mol (16%) too strongly, which by itself makes the side with HF too high.", "smiles": "F + O[Si]12[SiH2][SiH]3[SiH2][SiH]([SiH2][SiH]([SiH2]3)[GeH2]1)[SiH2]2 >> O[Si]1(F)[SiH2][SiH]2[SiH2][SiH]([GeH3])[SiH2][SiH]([SiH2]2)[SiH2]1", "free_energy_at_25_C_kJ_per_mol": {"ωB97M-V": -75.9, "PBE0-D3(BJ)": -55.6, "r²SCAN-D4": -70.8, "LC-ωPBE-D3(BJ)": -64.8, "ωB97M-V in C-PCM": -73.5}, "energy_without_thermal_terms_by_ωB97M-V_kJ_per_mol": -107.8}, "other_saddles_or_held_points": {"about": "These are the structures' own B3LYP-D4 energies, with no thermal terms, above the reactants' complex. None is on the paths above.", "list": [{"between": ["intermediate 2", "an intermediate with the bond broken and a new group on the centre"], "is_a_saddle": true, "energy_kJ_per_mol": 73.0, "changing_bonds_ang": ["O–H 1.49", "O–H 1.14", "O–H 1.30", "O–H 1.04"]}, {"between": ["the reactants' complex", "intermediate 2"], "is_a_saddle": true, "energy_kJ_per_mol": 77.2, "changing_bonds_ang": ["Si–Ge 2.44", "Si–F 2.51"]}]}, "starts_in_the_search": 28079, "series": ["M(OH)–M′ in a ten-atom cage, as on a (111) face, in which what changes is the elements", "Si(OH)–Ge at a corner of a ten-atom cage cut from silicon and capped with H, as on a (111) face, with Si elsewhere with each etchant"], "structures_ang": {"the separate cluster": ["O -2.945 -1.892 1.691", "Si -1.679 -1.040 0.986", "Si 0.013 -0.554 2.547", "Si 1.805 0.537 1.488", "Si 1.036 2.537 0.530", "Si -0.632 2.065 -1.052", "Si 0.269 0.694 -2.731", "Si 1.049 -1.311 -1.795", "Si 2.697 -0.834 -0.195", "Ge -0.775 -2.444 -0.728", "Si -2.419 0.970 0.010", "H -3.428 -1.461 2.414", "H -0.528 0.317 3.629", "H 0.493 -1.815 3.180", "H 2.862 0.840 2.497", "H 2.168 3.249 -0.127", "H 0.489 3.428 1.592", "H -1.123 3.337 -1.657", "H -0.771 0.402 -3.758", "H 1.389 1.408 -3.406", "H 1.617 -2.182 -2.864", "H 3.847 -0.141 -0.842", "H 3.204 -2.101 0.401", "H -1.867 -2.778 -1.770", "H -0.280 -3.775 -0.117", "H -3.495 0.682 -0.981", "H -2.996 1.862 1.056"], "the reactants' complex": ["O 2.405 -1.205 -0.681", "Si 1.087 -0.211 -0.480", "Si 0.527 0.662 -2.587", "Si -1.326 2.095 -2.424", "Si -0.817 3.865 -0.971", "Si -0.307 3.013 1.155", "Si -2.165 1.843 1.984", "Si -2.701 0.076 0.538", "Si -3.188 0.936 -1.589", "Ge -0.822 -1.404 0.363", "Si 1.541 1.572 0.990", "F 2.946 -2.691 1.251", "O 1.710 -3.577 -2.118", "O 1.354 -4.604 0.490", "O 2.158 -1.764 3.562", "H 2.665 -1.787 0.116", "H 1.682 1.418 -3.151", "H 0.217 -0.452 -3.527", "H -1.645 2.638 -3.777", "H -1.979 4.793 -0.878", "H 0.343 4.638 -1.498", "H 0.025 4.138 2.078", "H -3.322 2.774 2.108", "H -1.860 1.313 3.342", "H -3.885 -0.662 1.065", "H -3.549 -0.175 -2.514", "H -4.353 1.862 -1.516", "H -0.521 -2.013 1.752", "H -1.187 -2.572 -0.583", "H 1.870 1.047 2.347", "H 2.727 2.339 0.513", "H 1.520 -4.050 -1.278", "H 2.003 -2.699 -1.799", "H 0.468 -4.346 0.784", "H 1.956 -3.888 0.838", "H 1.969 -0.825 3.423", "H 2.455 -2.095 2.672"], "saddle 1": ["O -2.088 2.472 -0.656", "Si -1.048 1.150 -0.523", "Si 0.682 1.246 1.065", "Si 2.332 -0.381 0.659", "Si 1.333 -2.484 0.378", "Si -0.048 -2.479 -1.517", "Si 1.218 -1.883 -3.400", "Si 2.064 0.277 -3.077", "Si 3.548 0.171 -1.268", "Ge 0.257 1.760 -2.520", "Si -1.815 -0.950 -1.244", "F -2.362 0.780 1.226", "O -1.904 0.454 4.961", "O -2.510 2.554 3.156", "O -1.952 -1.302 2.756", "H -2.757 2.457 0.047", "H 0.241 1.105 2.479", "H 1.343 2.581 0.954", "H 3.254 -0.436 1.834", "H 2.378 -3.539 0.249", "H 0.521 -2.811 1.587", "H -0.616 -3.848 -1.710", "H 0.350 -1.931 -4.610", "H 2.325 -2.862 -3.605", "H 2.794 0.721 -4.302", "H 4.613 -0.844 -1.510", "H 4.221 1.486 -1.065", "H -0.633 1.845 -3.795", "H 0.894 3.175 -2.396", "H -2.451 -0.777 -2.585", "H -2.839 -1.576 -0.365", "H -2.099 1.263 4.440", "H -1.872 -0.246 4.271", "H -2.437 1.918 2.396", "H -1.764 3.162 3.043", "H -2.077 -0.543 2.126", "H -1.094 -1.686 2.523"], "intermediate 1": ["O -2.396 -0.586 -1.453", "Si -1.648 -0.301 0.019", "Si -0.474 1.723 0.134", "Si 1.264 1.740 1.721", "Si 0.666 0.382 3.536", "Si 0.573 -1.863 2.867", "Si 2.639 -2.488 1.945", "Si 3.000 -1.186 0.034", "Si 3.301 0.998 0.820", "Ge 0.915 -1.194 -1.204", "Si -1.204 -2.175 1.353", "F -3.077 0.185 0.802", "O -1.994 2.475 -3.692", "O -1.139 -0.147 -3.821", "O -4.056 1.524 -2.148", "H -1.862 -0.533 -2.287", "H 0.072 2.086 -1.205", "H -1.399 2.841 0.509", "H 1.418 3.144 2.210", "H 1.662 0.537 4.635", "H -0.656 0.809 4.077", "H 0.289 -2.702 4.071", "H 3.703 -2.328 2.981", "H 2.586 -3.940 1.605", "H 4.267 -1.639 -0.626", "H 3.691 1.920 -0.287", "H 4.363 1.110 1.864", "H 1.395 -0.431 -2.517", "H 0.949 -2.668 -1.785", "H -0.935 -3.380 0.519", "H -2.401 -2.519 2.187", "H -1.377 2.965 -3.126", "H -2.756 2.251 -3.102", "H -1.362 0.817 -3.841", "H -0.188 -0.179 -3.616", "H -4.267 2.024 -1.345", "H -3.562 0.731 -1.830"], "held point 1": ["O -2.396 -1.809 -0.520", "Si -0.784 -1.546 -0.781", "Si 0.409 -1.229 1.230", "Si 2.564 -0.347 0.888", "Si 3.207 -0.749 -1.333", "Si 1.874 0.518 -2.790", "Si 2.029 2.786 -2.212", "Si 1.202 3.124 -0.046", "Si 2.673 1.952 1.349", "Ge -1.036 2.184 0.169", "Si -0.349 -0.254 -2.704", "F -0.291 -3.049 -1.259", "O -2.777 -3.664 1.553", "O -3.653 -0.008 0.951", "O -3.160 -1.494 3.218", "H -2.920 -1.111 -0.022", "H -0.357 -0.456 2.239", "H 0.587 -2.605 1.791", "H 3.498 -1.085 1.791", "H 4.638 -0.375 -1.518", "H 3.083 -2.201 -1.648", "H 2.367 0.314 -4.186", "H 3.454 3.205 -2.369", "H 1.246 3.570 -3.213", "H 1.415 4.581 0.251", "H 2.315 2.142 2.786", "H 4.096 2.382 1.208", "H -1.725 3.294 -0.757", "H -1.332 2.949 1.546", "H -0.539 -1.187 -3.858", "H -1.322 0.854 -2.885", "H -2.707 -3.135 0.727", "H -3.564 -4.217 1.434", "H -3.485 -0.436 1.828", "H -2.961 0.681 0.866", "H -3.009 -2.326 2.706", "H -2.288 -1.257 3.569"], "intermediate 2": ["O -1.159 -1.955 1.911", "Si 0.296 -1.542 1.211", "Si 0.421 -1.990 -1.086", "Si 1.957 -0.643 -2.253", "Si 3.685 -0.002 -0.805", "Si 2.850 1.440 0.844", "Si 1.819 3.285 -0.178", "Si 0.006 2.513 -1.442", "Si 0.958 1.268 -3.181", "Ge -1.144 0.922 -0.014", "Si 1.411 0.232 2.261", "F 1.187 -2.853 1.783", "O -3.021 -0.205 2.757", "O -4.439 -0.808 0.462", "O -3.124 -3.242 0.455", "H -2.673 0.690 2.612", "H -0.921 -1.915 -1.729", "H 0.881 -3.404 -1.286", "H 2.544 -1.480 -3.344", "H 4.295 -1.206 -0.171", "H 4.762 0.683 -1.576", "H 3.996 1.911 1.682", "H 2.845 4.016 -0.979", "H 1.367 4.222 0.893", "H -0.697 3.698 -2.035", "H -0.081 0.824 -4.158", "H 1.986 2.015 -3.965", "H -1.827 1.950 0.990", "H -2.423 0.651 -0.925", "H 0.445 1.151 2.925", "H 2.273 -0.311 3.361", "H -3.622 -0.357 1.985", "H -1.782 -1.247 2.229", "H -3.915 -0.248 -0.138", "H -4.028 -1.703 0.375", "H -2.777 -3.480 -0.418", "H -2.350 -2.880 0.948"], "saddle 2": ["O 0.348 1.372 -1.331", "Si 1.700 0.797 -0.646", "Si 1.970 1.474 1.615", "Si 1.176 0.000 3.270", "Si 1.550 -2.236 2.673", "Si 0.516 -2.640 0.607", "Si -1.766 -2.051 0.641", "Si -2.397 -0.073 1.756", "Si -1.123 0.148 3.711", "Ge -2.106 1.926 0.420", "Si 1.848 -1.530 -0.977", "F 2.986 1.484 -1.420", "O 0.575 2.909 -3.659", "O -0.440 0.850 -5.354", "O -1.327 -0.056 -2.940", "H -0.608 1.743 -0.600", "H 1.380 2.827 1.815", "H 3.440 1.600 1.838", "H 1.932 0.307 4.522", "H 3.005 -2.539 2.565", "H 0.983 -3.117 3.733", "H 0.582 -4.103 0.308", "H -2.252 -2.025 -0.771", "H -2.450 -3.209 1.291", "H -3.805 -0.332 2.199", "H -1.433 -0.917 4.711", "H -1.428 1.454 4.363", "H -3.485 1.995 -0.336", "H -2.309 3.041 1.510", "H 1.425 -1.868 -2.366", "H 3.250 -2.004 -0.796", "H 0.515 2.413 -2.812", "H 0.266 2.261 -4.327", "H 0.269 0.280 -5.689", "H -0.764 0.400 -4.534", "H -1.327 -0.984 -2.662", "H -0.699 0.403 -2.327"], "the products' complex": ["O 0.258 -2.015 2.350", "Si 1.187 -1.569 1.138", "Si 1.954 0.673 1.356", "Si 2.485 1.790 -0.647", "Si 2.917 0.256 -2.367", "Si 0.978 -0.976 -2.833", "Si -0.751 0.479 -3.467", "Si -1.224 2.048 -1.789", "Si 0.741 3.226 -1.285", "Ge -2.112 0.994 0.168", "Si 0.315 -2.250 -0.967", "F 2.632 -2.394 1.159", "O -2.198 -2.930 1.937", "O -3.250 -0.812 3.446", "O -0.590 -0.290 4.172", "H -1.077 0.031 0.771", "H 0.962 1.498 2.105", "H 3.194 0.643 2.189", "H 3.703 2.627 -0.427", "H 4.015 -0.665 -1.958", "H 3.366 0.978 -3.591", "H 1.247 -1.894 -3.980", "H -1.973 -0.314 -3.781", "H -0.359 1.209 -4.707", "H -2.248 3.007 -2.297", "H 1.158 4.000 -2.490", "H 0.483 4.205 -0.192", "H -3.379 0.182 -0.167", "H -2.463 2.046 1.240", "H -1.176 -2.278 -0.932", "H 0.759 -3.657 -1.203", "H -2.379 -2.812 0.993", "H -1.254 -2.607 2.060", "H -2.368 -0.517 3.768", "H -3.015 -1.576 2.872", "H -0.305 0.588 3.879", "H -0.229 -0.924 3.480"]}, "run_times": ["search by a learned potential (OrbMol-v2) plus a model of solvation, 3 runs (37 atoms): 1,161 to 1,286 s each on 32 vCPUs (AMD EPYC).", "convergence of saddles, with the descents to their ends, by B3LYP-D4 in C-PCM water, in PySCF, 19 runs (37 atoms): 306 to 4,562 s each on 32 vCPUs (AMD EPYC, Intel Xeon).", "relaxation of the lowest candidates by B3LYP-D4 in C-PCM water, in PySCF, 6 runs (37 atoms): 1,084 to 1,948 s each on 32 vCPUs (AMD EPYC, Intel Xeon).", "vibrations by B3LYP-D4 in C-PCM water, in PySCF, 16 runs (27 to 37 atoms): 943 to 2,784 s each on 32 vCPUs (AMD EPYC, Intel Xeon).", "def2-TZVPD single points in PySCF, in four functionals in SMD water, and in ωB97M-V also in C-PCM and a vacuum, 10 runs (37 atoms): 682 to 2,440 s each on 16 vCPUs (AMD EPYC).", "search by a learned potential (OrbMol-v2) plus a model of solvation, 3 runs (10 to 29 atoms): 45 to 693 s each on 16 vCPUs (AMD EPYC, Intel Xeon).", "relaxation of the lowest candidates by B3LYP-D4 in C-PCM water, in PySCF, 2 runs (27 to 29 atoms): 77 to 739 s each on 16 vCPUs (AMD EPYC).", "relaxation of the lowest candidates by B3LYP-D4 in C-PCM water, in PySCF, 2 runs (2 to 10 atoms): 12 to 149 s each on 4 vCPUs (AMD EPYC, Intel Xeon).", "vibrations by B3LYP-D4 in C-PCM water, in PySCF, 2 runs (2 to 10 atoms): 7 to 75 s each on 4 vCPUs (AMD EPYC, Intel Xeon).", "search by a learned potential (OrbMol-v2) plus a model of solvation (2 atoms): 11 s on 4 vCPUs (AMD EPYC).", "def2-TZVPD single points in PySCF, in four functionals in SMD water, and in ωB97M-V also in C-PCM and a vacuum, 2 runs (27 to 29 atoms): 724 to 1,117 s each on 8 vCPUs (AMD EPYC, Intel Xeon).", "def2-TZVPD single points in PySCF, in four functionals in SMD water, and in ωB97M-V also in C-PCM and a vacuum, 2 runs (2 to 10 atoms): 11 to 136 s each on 4 vCPUs (AMD EPYC, Intel Xeon)."]}